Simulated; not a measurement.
{"formula": "Mg8PtBi2", "space_group": "C2/m", "property": "electric field gradients and quadrupole couplings", "method": {"name": "r²SCAN", "program": "dft", "known_error": "These runs use's own PAW data, which differ from the ground state's."}, "notes": ["Spin–orbit coupling is left out, which can move the gradients at and beside Pt and Bi. In our tests it moved some heavy elements' by next to nothing, and Bi's in Bi₂Se₃ by over half.", "We haven't compared a gradient at Pt with measurement, so the known error doesn't cover it."], "caution": "Some of these results are doubtful; see the notes after them.", "values": {"sites": {"Mg1": {"Vzz_1e21_V_per_m2": -1.82, "asymmetry": 0.02, "isotope": "25Mg", "quadrupole_coupling_size_MHz": 8.78, "highest_NQR_line_MHz": 2.63}, "Mg2": {"Vzz_1e21_V_per_m2": -1.55, "asymmetry": 0.42, "isotope": "25Mg", "quadrupole_coupling_size_MHz": 7.46, "highest_NQR_line_MHz": 2.17}, "Mg3": {"Vzz_1e21_V_per_m2": -1.15, "asymmetry": 0.24, "isotope": "25Mg", "quadrupole_coupling_size_MHz": 5.51, "highest_NQR_line_MHz": 1.63}, "Mg4": {"Vzz_1e21_V_per_m2": 2.21, "asymmetry": 0.67, "isotope": "25Mg", "quadrupole_coupling_size_MHz": 10.6, "highest_NQR_line_MHz": 2.97}, "Pt": {"Vzz_1e21_V_per_m2": -12.1, "asymmetry": 0.55}, "Bi": {"Vzz_1e21_V_per_m2": 11.4, "asymmetry": 0.37, "Vzz_axis": "along c", "isotope": "209Bi", "quadrupole_coupling_size_MHz": 116, "highest_NQR_line_MHz": 19.1}}}, "structure": {"cell": {"a": 20.64, "b": 4.438, "c": 5.886, "beta": 95.88}, "sites": [["Mg", "4i", 0.0709, 0, 0.6487], ["Mg", "4i", 0.1311, 0, 0.1495], ["Mg", "4i", 0.2386, 0, 0.803], ["Mg", "4i", 0.4704, 0, 0.7659], ["Pt", "2a", 0, 0, 0], ["Bi", "4i", 0.3405, 0, 0.4798]], "relaxed_in": "r²SCAN", "starting_structure": "a calculated one from the Alexandria database"}, "ground_state": {"method": "r²SCAN", "program": "dft", "energy_above_hull_meV_per_atom": 100, "magnetic_order": "none"}, "notes_on_the_results": {"notes": ["The gradients are for atoms at rest. Vzz is the tensor's principal value of largest size. A coupling is the size of eQVzz/h, for the isotope's tabulated quadrupole moment Q (Stone, IAEA, INDC(NDS)-0833, 2021, and for Bi arXiv:2503.19488). A site's number counts its element's sites in the structure's order.", "By Löwdin's projections in the DFT code, Bi's p orbital along the axis of Vzz holds 1.57 electrons, and the two across it 1.62 each on average. These counts move charge from anions to cations, so they compare only between sites with like neighbours, and to about 0.03 electron. In our tests an imbalance of under 0.2 electron followed the gradient poorly.", "The gradient at Pt is what is left of large parts that cancel.", "At Mg1, Mg2, Mg3, Mg4 and Pt, a coarser mesh of k-points may change the gradient by up to a quarter, or by 0.04 × 10²¹ V/m² where it is small."]}, "run_times": {"this_property": ["r²SCAN single point with electric field gradients (11 atoms, 900 k-points): 2.1 min on 4 vCPUs (Intel Xeon).", "r²SCAN single point with electric field gradients on a coarser k-mesh as a check (11 atoms, 336 k-points): 60 s on 4 vCPUs (Intel Xeon).", "r²SCAN single point (11 atoms, 336 k-points): 14 s on 16 vCPUs (AMD EPYC).", "Together these used 16 vCPU-minutes."]}}